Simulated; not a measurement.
{"formula": "NbPt2Zn", "space_group": "P4/mmm", "property": "surface energy and work function", "of": {"face": "(1 0 0)", "termination": "half a plane of Pt, with NbZn at 1.42 Å beneath it as cut"}, "method": {"name": "r²SCAN on a slab", "program": "dft", "known_error": "In our r²SCAN tests, work functions were 0.2 eV too low on average and up to 0.7 (37 faces of 16 crystals), and five elements' mean surface energies within 21% of measurement; compounds' are untested."}, "notes": ["The surface stress is rough: in our test on one face of a metal, it went from 0.8 to 1.9 N/m with the mesh and the thickness.", "The cut leaves half of one plane on each side, and a face that ends in a whole plane can have very different values.", "The slab is bare and stoichiometric. A learned potential (PET-OMat) chose its cut and starting positions, from which r²SCAN relaxed it. A reconstruction may have been missed, and no other thickness was tried.", "The values leave out spin–orbit coupling."], "values": {"surface_energy_J_per_m2": 2.36, "work_function_eV": 4.75, "tensile_surface_stress_averaged_over_directions_N_per_m": 4.1, "outer_atoms_move_out_from_slab_middle_A": {"Pt": 0.04}}, "structure": {"cell": {"a": 2.842, "c": 7.508}, "sites": [["Nb", "1a", 0, 0, 0], ["Pt", "2h", 0.5, 0.5, 0.263], ["Zn", "1b", 0, 0, 0.5]], "relaxed_in": "r²SCAN", "starting_structure": "a calculated one from the Open Quantum Materials Database", "slab": {"atoms": 24, "thickness_A": 17.1, "surface_cell": {"a": 2.84, "b": 7.51, "gamma": 90.0}}}, "ground_state": {"method": "r²SCAN", "program": "dft", "energy_above_hull_meV_per_atom": 0, "magnetic_order": "none"}, "notes_on_the_results": {"notes": ["The cut breaks 18.7 Nb–Pt (2.82 Å), 18.7 Pt–Zn (2.68 Å), 9.4 Pt–Pt (2.84 Å), 4.7 Nb–Nb (2.84 Å) and 4.7 Zn–Zn (2.84 Å) bonds per nm², for the two new faces together.", "Another cut of this face gives 2.43 J/m², as the mean of its two sides."]}, "run_times": {"this_property": ["The learned potential PET-OMat, first guess at the structure, which DFT may not use (4 atoms): 11 s on 4 vCPUs (AMD EPYC).", "The learned potential PET-OMat, screening and relaxations of candidate slabs, 3 runs (at most 112 atoms): from 28 s (1 face) to 92 s (14 faces) on 16 vCPUs (AMD EPYC), summing to 2.6 min.", "r²SCAN relaxation in a fixed cell (8 atoms, 169 k-points, cell with vacuum, 4 steps): 29 s on 4 vCPUs (Intel Xeon).", "r²SCAN relaxation in a fixed cell, 5 runs (cell with vacuum): from 14 s (16 atoms, 91 k-points, 5 steps) to 2.1 min (48 atoms, 39 k-points, 8 steps) on 16 vCPUs, summing to 5.1 min.", "r²SCAN single point, 5 runs: from 23 s (4 atoms, 3,249 k-points) to 93 s (8 atoms, 1,900 k-points) on 4 vCPUs (Intel Xeon), summing to 4.0 min.", "r²SCAN single point, 6 runs: from 16 s (8 atoms, 1,710 k-points) to 2.2 min (48 atoms, 76 k-points, cell with vacuum) on 16 vCPUs, summing to 5.2 min.", "Together these used 3.7 vCPU-hours.", "These runs were for 6 cuts of its faces together."]}}